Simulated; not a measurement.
{"formula": "NH4N5", "space_group": "Pcca", "property": "band gap under pressure", "method": {"name": "r²SCAN+rVV10, from cells of slightly less and more volume with the shape and atoms relaxed, at 0 K", "program": "dft", "known_error": "In our tests of r²SCAN on nine mostly stiff crystals without moments, the gap's dE/d ln V was on average 1.0 eV from the measured one and its dE/dP 7 meV per GPa, though a soft crystal's error per GPa can be many times that."}, "notes": ["Its molecules, chains or layers are only weakly bound to one another, so the modulus, and any slope per GPa, is rough.", "The remaining notes are on the crystal's structure and ground state.", "In a crystal of molecules, the gap in r²SCAN+rVV10 was typically 35 to 45% narrower than by G₀W₀ in our tests."], "caution": "Some of these results are doubtful; see the notes after them.", "values": {"gap_slope_with_pressure_meV_per_GPa": 98.9, "gap_slope_with_log_volume_eV": -1.86, "least_direct_gap_slope_with_log_volume_eV": null, "hydrostatic_bulk_modulus_GPa": 18.8}, "structure": {"cell": {"a": 9.768, "b": 3.587, "c": 10.274}, "sites": [["N", "4c", 0, 0.4468, 0.25], ["N", "4d", 0.25, 0, 0.1275], ["N", "8f", 0.152, 0.1281, 0.5521], ["N", "8f", 0.1892, 0.0786, 0.43], ["H", "8f", 0.0449, 0.3918, 0.6785], ["H", "8f", 0.0742, 0.2857, 0.2951]], "relaxed_in": "r²SCAN+rVV10", "starting_structure": "a measured one from the Crystallography Open Database"}, "ground_state": {"method": "r²SCAN+rVV10", "program": "dft", "energy_above_hull_meV_per_atom": 213, "band_gap_eV": 5.71, "magnetic_order": "none"}, "notes_on_the_results": {"notes": ["With 2% less and more volume (steps of 0.02 in ln V), and the shape and atoms relaxed, the pressure changes by +0.40 and −0.35 GPa, which is a bulk modulus of 18.8 GPa. Each 1% of volume changes a by −0.08%, b by 0.94% and c by 0.14%.", "The r²SCAN+rVV10 gap changes by +40 meV when squeezed and by −35 meV when stretched, so dE/d ln V is −1.86 eV and dE/dP is 98.9 meV per GPa.", "The least direct gap changes by −4 meV when squeezed and by −42 meV when stretched. Those make no single slope. The squeezed side alone gives a dE/d ln V of 0.21 eV and the stretched side −2.08, and neither counts as a result.", "The remaining notes are on the crystal's structure and ground state.", "Its volume ends 7% smaller and its cell's b ends 9% shorter than in the measured structure from which it began. The calculation leaves out thermal and zero-point expansion."]}, "run_times": {"this_property": ["r²SCAN+rVV10 relaxation in a fixed cell, 8 runs (40 atoms, 108 k-points): from 11 s (4 steps) to 44 s (8 steps) on 16 vCPUs, summing to 3.0 min.", "r²SCAN+rVV10 single point with band energies, 3 runs (40 atoms, 32 k-points, bands at 20 k-points): 7 to 13 s each on 16 vCPUs (Intel Xeon), summing to 31 s.", "Together these used 57 vCPU-minutes."]}}